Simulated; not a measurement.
{"formula": "Ta3AsS3", "space_group": "P6_3/m", "property": "electric field gradients and quadrupole couplings", "method": {"name": "r²SCAN", "program": "dft", "known_error": "In our tests on 74 crystals, 83 quadrupole couplings of various elements lay typically 10% from the measured ones, and within 25% four times in five, though small ones can be far off."}, "notes": ["The gradients are for atoms at rest. Vzz is the tensor's principal value of largest size. A coupling is the size of eQVzz/h, for the isotope's tabulated quadrupole moment Q (Stone, IAEA, INDC(NDS)-0833, 2021).", "Spin–orbit coupling is left out, which can move the gradients at and beside Ta. In our tests it moved some heavy elements' by next to nothing, and Bi's in Bi₂Se₃ by over half."], "caution": "Some of these results are doubtful; see the notes after them.", "values": {"sites": {"Ta": {"Vzz_1e21_V_per_m2": 3.68, "asymmetry": 0.44, "isotope": "181Ta", "quadrupole_coupling_size_MHz": 282, "highest_NQR_line_MHz": 59.2}, "As": {"Vzz_1e21_V_per_m2": -0.12, "asymmetry": 0.0, "Vzz_axis": "along c", "isotope": "75As", "quadrupole_coupling_size_MHz": 0.879, "highest_NQR_line_MHz": 0.44}, "S": {"Vzz_1e21_V_per_m2": -2.02, "asymmetry": 0.78, "isotope": "33S", "quadrupole_coupling_size_MHz": 3.39, "highest_NQR_line_MHz": 1.86}}}, "structure": {"cell": {"a": 9.602, "c": 3.494}, "sites": [["Ta", "6h", 0.4837, 0.1128, 0.25], ["As", "2c", "1/3", "2/3", 0.25], ["S", "6h", 0.3463, 0.2903, 0.25]], "relaxed_in": "r²SCAN", "starting_structure": "a guess, made by putting other elements into a structure that a learned potential had relaxed, and scaling its cell"}, "ground_state": {"method": "r²SCAN", "program": "dft", "energy_above_hull_meV_per_atom": 58, "magnetic_order": "none"}, "notes_on_the_results": {"notes": ["At As, a coarser mesh of k-points changes the gradient by 30%.", "By Löwdin's projections, As's p orbital along the axis of Vzz holds 1.26 electrons, and the two across it 1.27 each on average. These counts move charge from anions to cations, so they compare only between sites with like neighbours, and to about 0.03 electron. In our tests an imbalance of under 0.2 electron followed the gradient poorly.", "At Ta and S, a coarser mesh of k-points may change the gradient by up to a quarter, or by 0.04 × 10²¹ V/m² where it is small."]}, "run_times": {"this_property": ["r²SCAN single point with electric field gradients (14 atoms, 882 k-points): 11 s on 16 vCPUs (AMD EPYC).", "r²SCAN single point with electric field gradients (14 atoms, 350 k-points): 14 s on 4 vCPUs (AMD EPYC).", "r²SCAN single point (14 atoms, 378 k-points): 10 s on 16 vCPUs (AMD EPYC).", "Together these used 6.5 vCPU-minutes."]}}